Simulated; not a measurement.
{"formula": "AgCu2SiSe4", "space_group": "I-42m", "property": "relaxed structure and formation energy", "method": {"name": "r²SCAN", "program": "dft", "known_error": "On compounds other than oxides and halides in our tests, it missed measured formation enthalpies by 0.06 eV per atom and volumes by 1.6% on average. Its competing phases and elements may have used any of our builds. Put on one zero, their energies agreed within 0.13 meV per atom in nine of ten, but about one magnetic run in fifty ended in another state."}, "notes": ["A learned potential took the relaxation's first steps, and DFT finished it. No distortion of lower symmetry was looked for, except any that an order of spins or orbitals brings, so the crystal may be unstable against one.", "The hull is built from a list of measured and predicted phases of these elements, in the same method. Most of those were relaxed by a learned potential and then loosely by DFT, which in a few left the potential's cell as it was.", "In our tests the cohesive energies of 22 transition metals missed by 0.4 eV per atom on average, and a compound carries its elements' errors in proportion.", "The states at the Fermi level are averaged over about 0.1 eV.", "The formation energy is relative to fcc Ag, fcc Cu, diamond Si and trigonal Se.", "Our list of phases has no other structure of this formula, so none was compared."], "caution": "Some of these results are doubtful; see the notes after them.", "values": {"formation_energy_eV_per_atom": -0.329, "energy_above_hull_meV_per_atom": 10, "cohesive_energy_eV_per_atom": 3.51, "band_gap_eV": 0.0, "states_at_fermi_level_per_eV_per_atom": 0.86, "unenhanced_sommerfeld_coefficient_mJ_per_K2_per_mol_of_atoms": 2.03, "density_g_per_cm3": 5.49, "volume_Å3_per_atom": 21.87, "magnetic_order": "none", "kind_of_order_is_decided_in_this_method": false, "list_of_orders": [{"order": "parallel spins", "energy_meV_per_magnetic_atom": -1.2}, {"order": "no moments", "energy_meV_per_magnetic_atom": 0}], "dimensions_of_bonding": 3, "is_polar": false, "nearest_neighbours_Å": {"Si–Se": 2.3, "Cu–Se": 2.4, "Ag–Se": 2.62}, "neighbours": {"Ag": "4 Se at 2.62 Å [AgSe₄ tetrahedron, angles 106 to 116°]", "Cu": "4 Se at 2.40 Å [CuSe₄ tetrahedron, angles 106 to 116°]", "Si": "4 Se at 2.30 Å [SiSe₄ tetrahedron]", "Se": "1 Si at 2.30 Å, 2 Cu at 2.40 Å and 1 Ag at 2.62 Å"}, "shortest_distances_of_other_pairs_Å": {"Ag–Cu": 3.91, "Cu–Si": 3.91}, "lowest_mixture_of_other_formulas": [{"formula": "Cu3SiSe4", "space_group": "I-42m", "share_of_atoms": 0.667, "formation_energy_eV_per_atom": -0.36, "structure_is_from": "OQMD"}, {"formula": "Ag8SiSe6", "space_group": "Pmn2_1", "share_of_atoms": 0.234, "formation_energy_eV_per_atom": -0.249, "structure_is_from": "Alexandria"}, {"formula": "SiSe2", "space_group": "P2_1/c", "share_of_atoms": 0.078, "formation_energy_eV_per_atom": -0.526, "structure_is_by_analogy": true}, {"formula": "Se", "share_of_atoms": 0.021}], "energy_above_that_mixture_meV_per_atom": 10}, "structure": {"cell": {"a": 5.75, "c": 10.584}, "sites": [["Ag", "2a", 0, 0, 0], ["Cu", "4d", 0, 0.5, 0.25], ["Si", "2b", 0, 0, 0.5], ["Se", "8i", 0.2261, 0.2261, 0.3697]], "relaxed_in": "r²SCAN", "before_relaxation": {"source": "a calculated one from the Alexandria database", "space_group": "I-42m", "cell": {"a": 5.791, "c": 10.766}, "sites": [["Ag", "2a", 0, 0, 0], ["Cu", "4d", 0, 0.5, 0.25], ["Si", "2b", 0, 0, 0.5], ["Se", "8i", 0.2266, 0.2266, 0.3697]]}}, "notes_on_the_results": {"notes": ["Through its 4 Se, Ag shares corners with 8 Cu and 4 Si. Through its 4 Se, Cu shares corners with 4 Ag, 4 Cu (Cu–Se–Cu 116°) and 4 Si. Through its 4 Se, Si shares corners with 4 Ag and 8 Cu.", "The SiSe₂ in the mixture lies 9 meV per atom below a measured form, which is in space group Ibam (COD 2107125).", "The magnetic order is undecided, since the lowest states are too close to rank with confidence. One of them has a net moment of 0.5 μB per formula unit, and the values are for another.", "This is the lowest state found from eight collinear starts. The list's distances and energies, per Cu, are from rougher runs with fewer k-points, on the structure relaxed from parallel spins. The differences below zero are too small for those runs to tell, and the lowest had no final run."]}, "run_times": {"relaxation_and_ground_state": ["The learned potential PET-MAD, first guess at the structure, which DFT may not use (8 atoms): 12 s on 4 vCPUs (AMD EPYC).", "r²SCAN single point, 10 runs: from 12 s (8 atoms, 6×6×6 k-mesh, light settings) to 39 s (16 atoms, 100 k-points, spin-polarised, light settings) on 4 vCPUs (AMD EPYC), summing to 3.6 min.", "r²SCAN single point, 2 runs (16 atoms, 108 k-points, spin-polarised, light settings): 17 to 23 s each on 16 vCPUs (AMD EPYC).", "r²SCAN relaxation (8 atoms, 245 k-points, 5 steps): 26 s on 4 vCPUs (AMD EPYC).", "r²SCAN single point with band energies (8 atoms, 245 k-points, bands at 114 k-points): 34 s on 4 vCPUs (AMD EPYC).", "Together these used 30 vCPU-minutes."]}}